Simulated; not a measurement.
{"material": "LaRh₃ on AlN(0001)", "family": "contacts to nitride semiconductors", "design": {"semiconductor": "AlN", "face": "(0001)", "contact": "LaRh3"}, "name": "LaRh₃ on AlN(0001)", "semiconductor": "AlN", "semiconductor_face": "(0001)", "contact": "LaRh3", "contact_structure": "relaxed from COD 1539391", "contact_space_group": "R-3m", "spin": "none, so any magnetic order is left out", "terminating_element": null, "segregated_element": null, "method": "Periodic cells of alternating semiconductor and contact, each with two interfaces and its own orientation of the contact, which takes the strain. The learned potential PET-MAD chose each cell's endings and arrangement. Our DFT code then relaxed all but the semiconductor's middle in r²SCAN (PAW, 480 eV). A barrier joins r²SCAN's Fermi level to the bulk's HSE06 band edges through the electrostatic potential in that middle, with spin–orbit coupling in the valence edge. It is the named face's, and the interface energy is the mean of that face's and the opposite one's. The interface energy is against the bulk semiconductor and the strained contact, whose strain energy is the learned potential's, at the chemical potentials given, which are in the middle of any range that is left free, and against the pure element for any added atoms. That with no reservoir has each cell at the potentials that favour it least, of those that the two crystals allow. A relaxation has settled once its forces are under 0.12 eV/Å and the next step promises under 0.03 eV, or once they are under 0.35 eV/Å and two steps have gained under 0.03 eV.", "check_against_measurements": {"summary": "This method failed its comparison with measurements on such contacts. Against published electron barriers of 13 contacts on GaN and AlN, it was 1.16 eV off (root mean square), though studies of n-type and p-type layers differ by more than that among themselves. Within one study, the difference between two contacts was 1.00 eV off, which is worse than the 0.42 eV of predicting none. AlGaN₂, BN, most compounds and interface energies are unchecked. That comparison came before the search was made to favour stoichiometric faces, and a rerun of most of its cases was still worse than predicting none. The calculated gaps of GaN and AlN are 3.15 and 5.61 eV, against a measured 3.43 (Liu et al., MRS Proceedings) and 6.02 (Physical Review B 82, 075208, 2010). So these values are this method's, and aren't known to be a real contact's.", "properties": {}}, "notes": ["on this polar face the barrier is rough, as the potential's slope in the semiconductor's middle is followed in a straight line to the face", "every interface is clean and at 0 K; the search lets the outer 3 to 4 Å of each crystal mix, which for a reactive metal can take up most or all of the contact, as that may be only 11 Å thick", "the search is short and can miss the lowest arrangement, and the barriers have no image lowering or band bending", "the k-mesh is shifted to leave out the zone's centre, so states at a band's very edge aren't sampled; a negative barrier means that the Fermi level lies in the band, and its size is rough", "VASP supplied the band edges' small steps from the k-mesh to the true extrema, and the spin–orbit shift", "in choosing the cells, any more or less N than a stoichiometric face has was priced at whichever end of the semiconductor's range of chemical potentials favours it least", "the search could add or remove outer atoms, so the element that meets the contact needn't be the one that usually ends this face"], "electron_barrier_eV": 2.55, "hole_barrier_eV": 3.06, "hse06_band_gap_eV": 5.61, "interface_energy_J_per_m2": 1.66, "interface_energy_with_no_reservoir_J_per_m2": 2.05, "values_are": "means over the cells", "cells_without_a_result": 0, "barrier_standard_error_eV": 0.43, "barrier_standard_error_is": "from these cells' scatter", "chemical_potentials_against_the_elements_eV": {"Al": -1.63, "N": -1.63, "La": -1.1, "Rh": -0.37}, "cells": [{"contact_face": "(0001)", "contact_strains_percent": [1.2, 1.2], "area_angstrom2": 25.1, "formula": "Al27La7N27Rh17", "electron_barrier_eV": 2.98, "hole_barrier_eV": 2.63, "interface_energy_J_per_m2": 1.5, "rough_electron_barrier_at_the_opposite_face_eV": 2.79, "k_mesh": [6, 6, 1], "largest_force_eV_per_angstrom": 0.076, "relaxation_settled": true, "thickest_mixed_layer_angstrom": 0.0, "contact_atoms": 24, "contact_atoms_over_3.6_angstrom_from_the_semiconductors": 18, "structure_from_the_learned_potential": {"lattice_angstrom": [[0.0, 5.38, 0.0], [-4.659, -2.69, 0.0], [2.381, 3.485, 40.266]], "species": ["Rh", "Rh", "Rh", "La", "Rh", "La", "N", "N", "N", "Al", "Al", "Al", "N", "N", "N", "Al", "Al", "Al", "N", "N", "N", "Al", "Al", "Al", "N", "N", "N", "Al", "Al", "Al", "N", "N", "N", "Al", "Al", "Al", "N", "N", "N", "Al", "Al", "Al", "N", "N", "N", "Al", "Al", "Al", "N", "N", "N", "Al", "Al", "Al", "N", "N", "N", "Al", "Al", "Al", "Rh", "Rh", "Rh", "La", "Rh", "La", "Rh", "Rh", "Rh", "Rh", "La", "Rh", "Rh", "Rh", "Rh", "La", "Rh", "La"], "cartesian_positions_angstrom": [[-4.212, 2.039, -14.738], [-4.189, -0.585, -14.714], [-1.853, 3.407, -14.614], [-1.771, 0.753, -12.811], [-3.539, -2.03, -12.532], [-0.153, 3.442, -12.127], [-0.013, 5.36, -10.366], [-3.125, 0.02, -10.328], [-1.527, 2.681, -10.262], [-3.087, 1.813, -9.672], [-1.604, -0.883, -9.654], [-4.645, -0.947, -9.641], [-1.555, -0.89, -7.781], [-3.112, 1.796, -7.783], [-4.65, -0.911, -7.769], [-1.552, 2.687, -7.179], [-3.107, 0.005, -7.165], [-4.659, 2.683, -7.156], [-3.106, 0.001, -5.279], [-0.001, -0.003, -5.274], [-1.552, 2.689, -5.287], [-0.001, 1.793, -4.676], [-1.555, 4.48, -4.674], [-3.104, 1.793, -4.674], [0.0, 1.793, -2.781], [-1.553, 4.483, -2.781], [-3.106, 1.793, -2.781], [-3.106, 0.0, -2.193], [0.0, 0.0, -2.193], [-1.553, 2.69, -2.193], [-3.106, 0.0, -0.294], [0.0, 0.0, -0.294], [-1.553, 2.69, -0.294], [0.0, 1.793, 0.294], [-1.553, 4.483, 0.294], [-3.106, 1.793, 0.294], [0.0, 1.793, 2.193], [-1.553, 4.483, 2.193], [-3.106, 1.793, 2.193], [-3.106, 0.0, 2.781], [0.0, 0.0, 2.781], [-1.553, 2.69, 2.781], [-3.106, 0.0, 4.686], [0.0, -0.001, 4.689], [-1.554, 2.691, 4.684], [-0.001, 1.796, 5.261], [-1.555, 4.482, 5.267], [-3.104, 1.793, 5.264], [-4.657, -0.891, 7.171], [-3.102, 1.796, 7.178], [-1.557, 4.478, 7.183], [-0.002, 0.006, 7.732], [-3.108, 0.006, 7.745], [-1.548, 2.683, 7.757], [-0.016, 0.014, 9.638], [-3.098, 0.009, 9.672], [-1.535, 2.658, 9.692], [-1.548, 4.468, 10.255], [-3.131, 1.82, 10.27], [-4.628, -0.909, 10.289], [-3.473, 0.296, 12.338], [-3.465, 3.004, 12.514], [-1.217, 4.269, 12.706], [-1.075, 1.541, 13.804], [-4.057, 1.464, 14.608], [-2.584, -1.172, 15.418], [-0.226, 2.863, 16.853], [-2.548, 1.517, 16.869], [-0.224, 0.17, 16.858], [-0.993, 1.513, 18.992], [-2.55, -1.174, 18.966], [-4.11, 1.518, 19.001], [-0.228, 2.861, 21.136], [-2.55, 1.516, 21.138], [-0.23, 0.171, 21.144], [-2.571, -1.172, 22.513], [-1.009, 1.517, 23.392], [-4.134, 1.518, 23.975]]}, "structure_relaxed_in_r2scan": {"lattice_angstrom": [[0.0, 5.38, 0.0], [-4.659, -2.69, 0.0], [2.428, 3.571, 40.482]], "species": ["Rh", "Rh", "Rh", "La", "Rh", "La", "N", "N", "N", "Al", "Al", "Al", "N", "N", "N", "Al", "Al", "Al", "N", "N", "N", "Al", "Al", "Al", "N", "N", "N", "Al", "Al", "Al", "N", "N", "N", "Al", "Al", "Al", "N", "N", "N", "Al", "Al", "Al", "N", "N", "N", "Al", "Al", "Al", "N", "N", "N", "Al", "Al", "Al", "N", "N", "N", "Al", "Al", "Al", "Rh", "Rh", "Rh", "La", "Rh", "La", "Rh", "Rh", "Rh", "Rh", "La", "Rh", "Rh", "Rh", "Rh", "La", "Rh", "La"], "cartesian_positions_angstrom": [[-4.305, 2.047, -14.88], [-4.292, -0.653, -14.861], [-2.012, 3.36, -14.613], [-1.94, 0.686, -13.083], [-3.854, -2.107, -12.515], [-0.293, 3.377, -12.141], [-0.006, 5.355, -10.33], [-3.131, 0.015, -10.321], [-1.533, 2.693, -10.189], [-3.093, 1.8, -9.691], [-1.604, -0.863, -9.647], [-4.643, -0.95, -9.642], [-1.551, -0.88, -7.757], [-3.111, 1.793, -7.771], [-4.644, -0.908, -7.751], [-1.552, 2.69, -7.195], [-3.105, 0.008, -7.164], [-4.651, 2.686, -7.158], [-3.103, 0.002, -5.267], [0.004, -0.001, -5.264], [-1.55, 2.691, -5.284], [-0.0, 1.796, -4.682], [-1.551, 4.481, -4.681], [-3.101, 1.795, -4.68], [0.0, 1.793, -2.781], [-1.553, 4.483, -2.781], [-3.106, 1.793, -2.781], [-3.106, 0.0, -2.193], [0.0, 0.0, -2.193], [-1.553, 2.69, -2.193], [-3.106, 0.0, -0.294], [0.0, 0.0, -0.294], [-1.553, 2.69, -0.294], [0.0, 1.793, 0.294], [-1.553, 4.483, 0.294], [-3.106, 1.793, 0.294], [0.0, 1.793, 2.193], [-1.553, 4.483, 2.193], [-3.106, 1.793, 2.193], [-3.106, 0.0, 2.781], [0.0, 0.0, 2.781], [-1.553, 2.69, 2.781], [-3.104, -0.004, 4.682], [0.0, -0.003, 4.683], [-1.553, 2.686, 4.677], [-0.001, 1.791, 5.27], [-1.552, 4.475, 5.271], [-3.103, 1.791, 5.271], [-4.658, -0.9, 7.169], [-3.102, 1.791, 7.172], [-1.555, 4.467, 7.172], [-0.005, -0.005, 7.751], [-3.102, -0.003, 7.751], [-1.548, 2.676, 7.783], [-0.022, -0.001, 9.64], [-3.088, 0.001, 9.65], [-1.539, 2.656, 9.703], [-1.557, 4.463, 10.31], [-3.139, 1.808, 10.286], [-4.614, -0.914, 10.283], [-3.53, 0.359, 12.374], [-3.52, 3.052, 12.559], [-1.263, 4.364, 12.76], [-1.107, 1.606, 13.817], [-4.107, 1.512, 14.656], [-2.603, -1.133, 15.431], [-0.205, 2.9, 16.952], [-2.55, 1.552, 16.908], [-0.216, 0.173, 16.902], [-1.041, 1.49, 19.012], [-2.546, -1.148, 19.048], [-4.062, 1.609, 19.08], [-0.227, 2.872, 21.16], [-2.532, 1.544, 21.21], [-0.226, 0.213, 21.199], [-2.57, -1.144, 22.647], [-0.997, 1.558, 23.464], [-4.156, 1.556, 24.04]]}}, {"contact_face": "(01-12)", "contact_strains_percent": [1.2, -0.6], "area_angstrom2": 50.1, "formula": "Al54La12N54Rh31", "electron_barrier_eV": 2.11, "hole_barrier_eV": 3.5, "interface_energy_J_per_m2": 1.83, "rough_electron_barrier_at_the_opposite_face_eV": 3.2, "k_mesh": [6, 4, 1], "largest_force_eV_per_angstrom": 0.047, "relaxation_settled": true, "thickest_mixed_layer_angstrom": 0.0, "contact_atoms": 43, "contact_atoms_over_3.6_angstrom_from_the_semiconductors": 33, "structure_from_the_learned_potential": {"lattice_angstrom": [[0.0, 5.38, 0.0], [-9.318, 0.0, 0.0], [-2.032, 1.697, 38.843]], "species": ["La", "Rh", "Rh", "Rh", "Rh", "Rh", "Rh", "Rh", "Rh", "La", "La", "La", "La", "N", "N", "N", "N", "N", "N", "Al", "Al", "Al", "Al", "Al", "Al", "N", "N", "N", "N", "N", "N", "Al", "Al", "Al", "Al", "Al", "Al", "N", "N", "N", "N", "N", "N", "Al", "Al", "Al", "Al", "Al", "Al", "N", "N", "N", "N", "N", "N", "Al", "Al", "Al", "Al", "Al", "Al", "N", "N", "N", "N", "N", "N", "Al", "Al", "Al", "Al", "Al", "Al", "N", "N", "N", "N", "N", "N", "Al", "Al", "Al", "Al", "Al", "Al", "N", "N", "N", "N", "N", "N", "Al", "Al", "Al", "Al", "Al", "Al", "N", "N", "N", "N", "N", "N", "Al", "Al", "Al", "Al", "Al", "Al", "N", "N", "N", "N", "N", "N", "Al", "Al", "Al", "Al", "Al", "Al", "Rh", "Rh", "Rh", "Rh", "La", "Rh", "La", "Rh", "Rh", "Rh", "Rh", "Rh", "Rh", "La", "Rh", "La", "Rh", "Rh", "La", "Rh", "Rh", "Rh", "Rh", "Rh", "Rh", "La", "Rh", "La", "Rh", "Rh"], "cartesian_positions_angstrom": [[-4.62, 1.089, -16.165], [-8.738, 3.772, -15.937], [-1.767, 2.448, -15.733], [-1.766, 5.095, -15.711], [-3.72, 3.773, -14.558], [-6.977, 5.125, -14.548], [-6.98, 2.437, -14.524], [-9.255, 1.085, -14.503], [-4.864, 1.089, -13.5], [-0.34, 3.734, -13.252], [-2.559, 1.084, -12.572], [-5.311, 3.765, -12.32], [-7.678, 0.978, -12.06], [-1.581, 2.656, -10.431], [-9.296, 5.357, -10.408], [-3.128, 0.032, -10.321], [-7.742, 2.646, -10.313], [-6.219, 5.36, -10.247], [-4.659, 2.74, -10.169], [-1.569, 4.459, -9.795], [-0.07, 1.789, -9.706], [-7.778, 4.423, -9.656], [-3.113, 1.824, -9.647], [-6.158, 1.791, -9.587], [-4.62, 4.538, -9.566], [-1.552, 4.473, -7.844], [-0.01, 1.786, -7.811], [-7.775, 4.469, -7.771], [-3.094, 1.797, -7.757], [-6.215, 1.788, -7.722], [-4.651, 4.502, -7.704], [-0.016, 5.371, -7.201], [-1.548, 2.7, -7.185], [-3.078, 0.004, -7.169], [-7.78, 2.679, -7.169], [-4.65, 2.692, -7.155], [-6.225, 5.372, -7.146], [-6.219, 5.374, -5.26], [-7.774, 2.687, -5.276], [-3.094, 5.38, -5.273], [-4.657, 2.685, -5.264], [-0.005, -0.001, -5.295], [-1.546, 2.695, -5.286], [-7.772, 4.481, -4.68], [-0.003, 1.788, -4.681], [-4.655, 4.482, -4.681], [-6.215, 1.792, -4.678], [-1.55, 4.482, -4.677], [-3.1, 1.794, -4.68], [-7.765, 4.483, -2.781], [0.0, 1.793, -2.781], [-4.659, 4.483, -2.781], [-6.212, 1.793, -2.781], [-1.553, 4.483, -2.781], [-3.106, 1.793, -2.781], [-6.212, 5.38, -2.193], [-7.765, 2.69, -2.193], [-3.106, 5.38, -2.193], [-4.659, 2.69, -2.193], [0.0, 0.0, -2.193], [-1.553, 2.69, -2.193], [-6.212, 5.38, -0.294], [-7.765, 2.69, -0.294], [-3.106, 5.38, -0.294], [-4.659, 2.69, -0.294], [0.0, 0.0, -0.294], [-1.553, 2.69, -0.294], [-7.765, 4.483, 0.294], [0.0, 1.793, 0.294], [-4.659, 4.483, 0.294], [-6.212, 1.793, 0.294], [-1.553, 4.483, 0.294], [-3.106, 1.793, 0.294], [-7.765, 4.483, 2.193], [0.0, 1.793, 2.193], [-4.659, 4.483, 2.193], [-6.212, 1.793, 2.193], [-1.553, 4.483, 2.193], [-3.106, 1.793, 2.193], [-6.212, 5.38, 2.781], [-7.765, 2.69, 2.781], [-3.106, 5.38, 2.781], [-4.659, 2.69, 2.781], [0.0, 0.0, 2.781], [-1.553, 2.69, 2.781], [-6.21, 5.382, 4.703], [-7.761, 2.686, 4.702], [-3.108, 5.382, 4.69], [-4.655, 2.687, 4.691], [-0.005, 0.001, 4.696], [-1.557, 2.689, 4.686], [-7.768, 4.485, 5.248], [-0.009, 1.798, 5.253], [-4.652, 4.478, 5.255], [-6.2, 1.798, 5.266], [-1.563, 4.478, 5.255], [-3.104, 1.793, 5.266], [-1.569, 4.476, 7.17], [-7.772, 4.485, 7.173], [-4.65, 4.473, 7.171], [-0.013, 1.802, 7.177], [-3.098, 1.796, 7.19], [-6.188, 1.803, 7.214], [-0.027, 0.001, 7.693], [-6.199, 5.363, 7.689], [-7.772, 2.686, 7.7], [-3.112, 0.004, 7.75], [-1.562, 2.699, 7.766], [-4.619, 2.704, 7.778], [-0.051, 5.378, 9.601], [-6.2, 5.336, 9.6], [-7.76, 2.676, 9.642], [-3.139, 5.376, 9.655], [-1.567, 2.7, 9.713], [-4.608, 2.695, 9.766], [-6.186, 1.775, 10.069], [-7.816, 4.468, 10.103], [-9.304, 1.775, 10.219], [-1.604, 4.533, 10.314], [-4.635, 4.502, 10.358], [-3.073, 1.725, 10.41], [-6.419, 0.109, 11.84], [-9.156, 0.0, 12.05], [-1.301, 2.753, 12.082], [-2.474, 0.254, 12.652], [-7.478, 2.757, 13.072], [-4.822, 0.086, 13.716], [-3.674, 2.804, 13.846], [-7.583, 0.076, 14.2], [-0.624, 1.43, 14.276], [-0.626, 4.125, 14.278], [-5.865, 4.095, 15.703], [-5.867, 1.455, 15.697], [-8.199, 2.79, 15.83], [-2.719, 0.097, 15.974], [-1.441, 2.779, 16.433], [-8.653, 0.092, 17.232], [-4.001, 2.775, 17.136], [-6.599, 2.77, 17.916], [-5.238, 0.088, 18.349], [-9.171, 2.78, 18.546], [-2.17, 1.437, 18.67], [-2.169, 4.124, 18.667], [-7.439, 1.427, 20.039], [-7.437, 4.133, 20.039], [-0.415, 0.09, 20.098], [-4.28, 2.78, 20.322], [-2.998, 0.091, 20.834], [-0.808, 2.778, 21.41], [-5.586, 0.093, 21.545], [-8.194, 0.088, 22.211]]}, "structure_relaxed_in_r2scan": {"lattice_angstrom": [[0.0, 5.38, 0.0], [-9.318, 0.0, 0.0], [-1.972, 1.675, 38.931]], "species": ["La", "Rh", "Rh", "Rh", "Rh", "Rh", "Rh", "Rh", "Rh", "La", "La", "La", "La", "N", "N", "N", "N", "N", "N", "Al", "Al", "Al", "Al", "Al", "Al", "N", "N", "N", "N", "N", "N", "Al", "Al", "Al", "Al", "Al", "Al", "N", "N", "N", "N", "N", "N", "Al", "Al", "Al", "Al", "Al", "Al", "N", "N", "N", "N", "N", "N", "Al", "Al", "Al", "Al", "Al", "Al", "N", "N", "N", "N", "N", "N", "Al", "Al", "Al", "Al", "Al", "Al", "N", "N", "N", "N", "N", "N", "Al", "Al", "Al", "Al", "Al", "Al", "N", "N", "N", "N", "N", "N", "Al", "Al", "Al", "Al", "Al", "Al", "N", "N", "N", "N", "N", "N", "Al", "Al", "Al", "Al", "Al", "Al", "N", "N", "N", "N", "N", "N", "Al", "Al", "Al", "Al", "Al", "Al", "Rh", "Rh", "Rh", "Rh", "La", "Rh", "La", "Rh", "Rh", "Rh", "Rh", "Rh", "Rh", "La", "Rh", "La", "Rh", "Rh", "La", "Rh", "Rh", "Rh", "Rh", "Rh", "Rh", "La", "Rh", "La", "Rh", "Rh"], "cartesian_positions_angstrom": [[-4.595, 1.084, -16.29], [-8.713, 3.755, -15.987], [-1.788, 2.445, -15.869], [-1.777, 5.087, -15.85], [-3.762, 3.773, -14.615], [-6.972, 5.113, -14.574], [-6.969, 2.437, -14.552], [-9.341, 1.092, -14.493], [-4.836, 1.083, -13.638], [-0.481, 3.748, -13.379], [-2.63, 1.093, -12.574], [-5.303, 3.764, -12.336], [-7.734, 0.989, -12.096], [-1.577, 2.667, -10.371], [-9.293, 5.367, -10.35], [-3.125, 0.042, -10.291], [-7.742, 2.643, -10.288], [-6.222, 5.361, -10.251], [-4.656, 2.742, -10.17], [-1.564, 4.469, -9.785], [-0.064, 1.795, -9.69], [-7.774, 4.424, -9.661], [-3.111, 1.834, -9.636], [-6.162, 1.788, -9.605], [-4.624, 4.541, -9.574], [-1.552, 4.478, -7.815], [-0.007, 1.789, -7.783], [-7.771, 4.469, -7.759], [-3.097, 1.799, -7.736], [-6.212, 1.788, -7.72], [-4.654, 4.502, -7.7], [-0.012, 5.372, -7.201], [-1.548, 2.703, -7.184], [-3.08, 0.005, -7.171], [-7.776, 2.68, -7.173], [-4.652, 2.693, -7.161], [-6.224, 5.375, -7.153], [-6.218, 5.378, -5.256], [-7.77, 2.687, -5.27], [-3.096, 5.38, -5.266], [-4.657, 2.688, -5.259], [-0.003, -0.0, -5.285], [-1.547, 2.696, -5.275], [-7.771, 4.481, -4.685], [-0.002, 1.79, -4.687], [-4.656, 4.484, -4.686], [-6.214, 1.794, -4.683], [-1.549, 4.484, -4.682], [-3.1, 1.795, -4.686], [-7.765, 4.483, -2.781], [0.0, 1.793, -2.781], [-4.659, 4.483, -2.781], [-6.212, 1.793, -2.781], [-1.553, 4.483, -2.781], [-3.106, 1.793, -2.781], [-6.212, 5.38, -2.193], [-7.765, 2.69, -2.193], [-3.106, 5.38, -2.193], [-4.659, 2.69, -2.193], [0.0, 0.0, -2.193], [-1.553, 2.69, -2.193], [-6.212, 5.38, -0.294], [-7.765, 2.69, -0.294], [-3.106, 5.38, -0.294], [-4.659, 2.69, -0.294], [0.0, 0.0, -0.294], [-1.553, 2.69, -0.294], [-7.765, 4.483, 0.294], [0.0, 1.793, 0.294], [-4.659, 4.483, 0.294], [-6.212, 1.793, 0.294], [-1.553, 4.483, 0.294], [-3.106, 1.793, 0.294], [-7.765, 4.483, 2.193], [0.0, 1.793, 2.193], [-4.659, 4.483, 2.193], [-6.212, 1.793, 2.193], [-1.553, 4.483, 2.193], [-3.106, 1.793, 2.193], [-6.212, 5.38, 2.781], [-7.765, 2.69, 2.781], [-3.106, 5.38, 2.781], [-4.659, 2.69, 2.781], [0.0, 0.0, 2.781], [-1.553, 2.69, 2.781], [-6.21, 5.383, 4.691], [-7.76, 2.689, 4.69], [-3.108, 5.384, 4.684], [-4.656, 2.689, 4.682], [-0.004, 0.002, 4.687], [-1.556, 2.689, 4.677], [-7.767, 4.485, 5.26], [-0.007, 1.8, 5.264], [-4.655, 4.478, 5.266], [-6.201, 1.799, 5.278], [-1.561, 4.478, 5.264], [-3.104, 1.797, 5.277], [-1.569, 4.474, 7.159], [-7.772, 4.485, 7.164], [-4.656, 4.472, 7.165], [-0.011, 1.806, 7.168], [-3.098, 1.8, 7.184], [-6.191, 1.802, 7.202], [-0.027, 0.004, 7.711], [-6.202, 5.366, 7.725], [-7.771, 2.687, 7.734], [-3.112, 0.004, 7.759], [-1.56, 2.7, 7.8], [-4.623, 2.703, 7.81], [-0.058, 5.383, 9.585], [-6.212, 5.343, 9.605], [-7.758, 2.678, 9.649], [-3.14, 5.378, 9.632], [-1.558, 2.697, 9.716], [-4.61, 2.697, 9.764], [-6.187, 1.779, 10.13], [-7.834, 4.474, 10.15], [-9.299, 1.764, 10.273], [-1.605, 4.541, 10.336], [-4.629, 4.512, 10.362], [-3.065, 1.719, 10.426], [-6.396, 0.088, 11.844], [-9.137, -0.025, 12.114], [-1.328, 2.793, 12.093], [-2.42, 0.244, 12.651], [-7.481, 2.723, 13.18], [-4.804, 0.023, 13.783], [-3.699, 2.77, 13.878], [-7.562, 0.043, 14.222], [-0.64, 1.4, 14.327], [-0.633, 4.131, 14.331], [-5.909, 4.069, 15.767], [-5.913, 1.419, 15.749], [-8.265, 2.779, 15.899], [-2.781, 0.074, 16.001], [-1.484, 2.758, 16.468], [-8.683, 0.082, 17.248], [-4.034, 2.752, 17.159], [-6.634, 2.741, 17.933], [-5.238, 0.062, 18.378], [-9.161, 2.77, 18.574], [-2.154, 1.423, 18.696], [-2.157, 4.105, 18.681], [-7.469, 1.403, 20.079], [-7.461, 4.102, 20.076], [-0.428, 0.059, 20.124], [-4.28, 2.755, 20.285], [-2.928, 0.067, 20.881], [-0.803, 2.75, 21.524], [-5.536, 0.074, 21.484], [-8.14, 0.064, 22.231]]}}], "notes_on_the_results": {"notes": ["the search could add or remove atoms at the chemical potentials given, as if from a reservoir, and the interface energy includes what that gained; had the two crystals been their only source, with pure elements left over, the same cells would give 2.05 J/m², or less if those elements reacted in turn"]}, "run_times": ["structure search with the learned potential PET-MAD, 2 runs (78 to 151 atoms): 367 to 743 s each on 16 vCPUs (AMD EPYC).", "r²SCAN relaxation in our DFT code, 2 runs (78 to 151 atoms): 117 to 384 s each on 16 vCPUs (AMD EPYC, Intel Xeon).", "r²SCAN single point in our DFT code (78 atoms): 364 s on 16 vCPUs (AMD EPYC).", "r²SCAN single point in our DFT code (151 atoms): 250 s on 16 vCPUs (AMD EPYC)."]}